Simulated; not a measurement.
{"formula": "Na4Zr2Si3O12", "space_group": "R-3c", "property": "infrared spectrum", "method": {"name": "r²SCAN, from the harmonic vibrations at Γ and the Born charges", "program": "dft", "known_error": "In our tests of r²SCAN on 200 measured infrared and Raman lines of 41 crystals, half of the frequencies were within 1.6% and nine in ten within 7%, soft ones worst, but no intensity was compared with a measurement."}, "notes": ["By symmetry, the optical modes are 9A1g + 20Eg, seen in Raman spectra alone; 11A2u + 21Eu, seen in infrared spectra alone; and 10A1u + 11A2g, seen in neither.", "Only a few kinds of bond are examined in naming a mode's motion, so it may also stretch others.", "The lines are at their harmonic, transverse frequencies. Stability away from Γ wasn't calculated. Intensities are areas, averaged over directions and for a mole of the formula as it's written. A relative one has the largest as 100, and is null where symmetry forbids the line. Brackets give the direction of the field that is absorbed. Only the main shares of the kinetic energy are given.", "The remaining notes are on the crystal's structure and ground state.", "A measured crystal that otherwise matches it is reported with a distortion to a lower symmetry, which the calculated one lacks.", "The gap in r²SCAN is typically 20 to 30% too narrow, by our tests."], "values": {"infrared_active_lines": 32, "strongest_line_cm-1": 919, "its_intensity_km_per_mol": 3760, "total_intensity_km_per_mol": 18363, "highest_polar_longitudinal_frequency_cm-1": 1104, "lines": [{"frequency_cm-1": 43, "symmetry": "Eg", "relative_intensity": null, "raman_active": true, "kinetic_energy": "O 71%, Na 18%", "motion": "turns SiO₄ groups"}, {"frequency_cm-1": 56, "symmetry": "Eu (⊥ c)", "relative_intensity": 0, "raman_active": false, "kinetic_energy": "Na 83%"}, {"frequency_cm-1": 62, "symmetry": "A2g", "relative_intensity": null, "raman_active": false, "kinetic_energy": "O 78%, Na 22%", "motion": "turns SiO₄ groups"}, {"frequency_cm-1": 71, "symmetry": "Eu (⊥ c)", "relative_intensity": 0, "raman_active": false, "kinetic_energy": "O 75%"}, {"frequency_cm-1": 75, "symmetry": "A2u (∥ c)", "relative_intensity": 4, "raman_active": false, "kinetic_energy": "Na 85%"}, {"frequency_cm-1": 83, "symmetry": "Eg", "relative_intensity": null, "raman_active": true, "kinetic_energy": "Na 80%"}, {"frequency_cm-1": 91, "symmetry": "A2g", "relative_intensity": null, "raman_active": false, "kinetic_energy": "Na 75%, O 24%"}, {"frequency_cm-1": 121, "symmetry": "Eg", "relative_intensity": null, "raman_active": true, "kinetic_energy": "O 34%, Zr 30%, Na 26%"}, {"frequency_cm-1": 129, "symmetry": "Eu (⊥ c)", "relative_intensity": 1, "raman_active": false, "kinetic_energy": "Na 82%"}, {"frequency_cm-1": 133, "symmetry": "Eg", "relative_intensity": null, "raman_active": true, "kinetic_energy": "Na 55%, O 37%"}, {"frequency_cm-1": 137, "symmetry": "A1u", "relative_intensity": null, "raman_active": false, "kinetic_energy": "O 59%, Zr 21%, Na 16%"}, {"frequency_cm-1": 137, "symmetry": "A1g", "relative_intensity": null, "raman_active": true, "kinetic_energy": "Na 84%"}, {"frequency_cm-1": 141, "symmetry": "A1u", "relative_intensity": null, "raman_active": false, "kinetic_energy": "Na 85%"}, {"frequency_cm-1": 146, "symmetry": "A1g", "relative_intensity": null, "raman_active": true, "kinetic_energy": "Zr 41%, O 38%"}, {"frequency_cm-1": 147, "symmetry": "A2u (∥ c)", "relative_intensity": 0, "raman_active": false, "kinetic_energy": "O 98%", "motion": "turns SiO₄ groups"}, {"frequency_cm-1": 147, "symmetry": "A2g", "relative_intensity": null, "raman_active": false, "kinetic_energy": "O 44%, Zr 34%"}, {"frequency_cm-1": 150, "symmetry": "Eg", "relative_intensity": null, "raman_active": true, "kinetic_energy": "Zr 33%, O 32%, Na 26%"}, {"frequency_cm-1": 151, "symmetry": "Eu (⊥ c)", "relative_intensity": 0, "raman_active": false, "kinetic_energy": "Na 92%"}, {"frequency_cm-1": 156, "symmetry": "Eu (⊥ c)", "relative_intensity": 8, "raman_active": false, "kinetic_energy": "Na 75%, O 21%"}, {"frequency_cm-1": 163, "symmetry": "Eu (⊥ c)", "relative_intensity": 9, "raman_active": false, "kinetic_energy": "Zr 33%, O 30%, Na 30%"}, {"frequency_cm-1": 164, "symmetry": "A2u (∥ c)", "relative_intensity": 2, "raman_active": false, "kinetic_energy": "O 70%, Si 18%", "motion": "shifts SiO₄ groups"}, {"frequency_cm-1": 172, "symmetry": "Eg", "relative_intensity": null, "raman_active": true, "kinetic_energy": "Na 42%, O 40%"}, {"frequency_cm-1": 183, "symmetry": "A2u (∥ c)", "relative_intensity": 1, "raman_active": false, "kinetic_energy": "Na 83%"}, {"frequency_cm-1": 183, "symmetry": "A2g", "relative_intensity": null, "raman_active": false, "kinetic_energy": "Na 62%, O 29%"}, {"frequency_cm-1": 191, "symmetry": "Eg", "relative_intensity": null, "raman_active": true, "kinetic_energy": "O 45%, Na 25%, Zr 19%"}, {"frequency_cm-1": 193, "symmetry": "Eu (⊥ c)", "relative_intensity": 12, "raman_active": false, "kinetic_energy": "Na 65%, O 31%"}, {"frequency_cm-1": 196, "symmetry": "A1g", "relative_intensity": null, "raman_active": true, "kinetic_energy": "O 77%"}, {"frequency_cm-1": 199, "symmetry": "A1u", "relative_intensity": null, "raman_active": false, "kinetic_energy": "O 48%, Na 26%, Zr 25%"}, {"frequency_cm-1": 206, "symmetry": "A2g", "relative_intensity": null, "raman_active": false, "kinetic_energy": "O 53%, Si 23%, Na 16%", "motion": "shifts SiO₄ groups"}, {"frequency_cm-1": 211, "symmetry": "A2u (∥ c)", "relative_intensity": 6, "raman_active": false, "kinetic_energy": "O 52%, Na 30%"}, {"frequency_cm-1": 221, "symmetry": "Eg", "relative_intensity": null, "raman_active": true, "kinetic_energy": "O 79%", "motion": "turns SiO₄ groups"}, {"frequency_cm-1": 231, "symmetry": "A2g", "relative_intensity": null, "raman_active": false, "kinetic_energy": "Zr 43%, O 41%"}, {"frequency_cm-1": 232, "symmetry": "Eu (⊥ c)", "relative_intensity": 0, "raman_active": false, "kinetic_energy": "O 56%, Na 28%"}, {"frequency_cm-1": 234, "symmetry": "Eu (⊥ c)", "relative_intensity": 8, "raman_active": false, "kinetic_energy": "O 72%"}, {"frequency_cm-1": 252, "symmetry": "A1u", "relative_intensity": null, "raman_active": false, "kinetic_energy": "Na 50%, O 42%"}, {"frequency_cm-1": 257, "symmetry": "A2u (∥ c)", "relative_intensity": 0, "raman_active": false, "kinetic_energy": "Na 76%"}, {"frequency_cm-1": 259, "symmetry": "Eu (⊥ c)", "relative_intensity": 5, "raman_active": false, "kinetic_energy": "O 78%"}, {"frequency_cm-1": 267, "symmetry": "Eg", "relative_intensity": null, "raman_active": true, "kinetic_energy": "O 64%, Zr 18%"}, {"frequency_cm-1": 277, "symmetry": "A1g", "relative_intensity": null, "raman_active": true, "kinetic_energy": "O 69%, Zr 26%"}, {"frequency_cm-1": 299, "symmetry": "A1u", "relative_intensity": null, "raman_active": false, "kinetic_energy": "Zr 38%, O 34%, Na 21%"}, {"frequency_cm-1": 311, "symmetry": "Eg", "relative_intensity": null, "raman_active": true, "kinetic_energy": "O 62%, Zr 23%"}, {"frequency_cm-1": 312, "symmetry": "Eu (⊥ c)", "relative_intensity": 44, "raman_active": false, "kinetic_energy": "O 69%, Zr 26%"}, {"frequency_cm-1": 319, "symmetry": "Eu (⊥ c)", "relative_intensity": 2, "raman_active": false, "kinetic_energy": "O 77%"}, {"frequency_cm-1": 320, "symmetry": "A2u (∥ c)", "relative_intensity": 34, "raman_active": false, "kinetic_energy": "O 72%, Zr 25%", "motion": "stretches Zr–O"}, {"frequency_cm-1": 334, "symmetry": "Eg", "relative_intensity": null, "raman_active": true, "kinetic_energy": "O 75%, Zr 16%"}, {"frequency_cm-1": 342, "symmetry": "Eu (⊥ c)", "relative_intensity": 36, "raman_active": false, "kinetic_energy": "O 85%"}, {"frequency_cm-1": 370, "symmetry": "A2g", "relative_intensity": null, "raman_active": false, "kinetic_energy": "O 81%, Si 19%"}, {"frequency_cm-1": 389, "symmetry": "A1g", "relative_intensity": null, "raman_active": true, "kinetic_energy": "O 98%", "motion": "bends SiO₄ groups"}, {"frequency_cm-1": 390, "symmetry": "Eu (⊥ c)", "relative_intensity": 0, "raman_active": false, "kinetic_energy": "O 94%", "motion": "bends SiO₄ groups"}, {"frequency_cm-1": 390, "symmetry": "Eg", "relative_intensity": null, "raman_active": true, "kinetic_energy": "O 84%", "motion": "bends SiO₄ groups"}, {"frequency_cm-1": 403, "symmetry": "A1u", "relative_intensity": null, "raman_active": false, "kinetic_energy": "O 95%", "motion": "bends SiO₄ groups"}, {"frequency_cm-1": 405, "symmetry": "Eg", "relative_intensity": null, "raman_active": true, "kinetic_energy": "O 96%", "motion": "bends SiO₄ groups"}, {"frequency_cm-1": 405, "symmetry": "A1g", "relative_intensity": null, "raman_active": true, "kinetic_energy": "O 90%", "motion": "bends SiO₄ groups"}, {"frequency_cm-1": 425, "symmetry": "A1u", "relative_intensity": null, "raman_active": false, "kinetic_energy": "O 89%", "motion": "bends SiO₄ groups"}, {"frequency_cm-1": 482, "symmetry": "Eu (⊥ c)", "relative_intensity": 0, "raman_active": false, "kinetic_energy": "O 55%, Si 42%", "motion": "bends SiO₄ groups"}, {"frequency_cm-1": 492, "symmetry": "A2u (∥ c)", "relative_intensity": 0, "raman_active": false, "kinetic_energy": "O 49%, Si 42%", "motion": "bends SiO₄ groups"}, {"frequency_cm-1": 504, "symmetry": "Eg", "relative_intensity": null, "raman_active": true, "kinetic_energy": "O 60%, Si 39%", "motion": "bends SiO₄ groups"}, {"frequency_cm-1": 507, "symmetry": "A2g", "relative_intensity": null, "raman_active": false, "kinetic_energy": "O 55%, Si 44%", "motion": "bends SiO₄ groups"}, {"frequency_cm-1": 520, "symmetry": "Eu (⊥ c)", "relative_intensity": 0, "raman_active": false, "kinetic_energy": "O 57%, Si 38%", "motion": "bends SiO₄ groups"}, {"frequency_cm-1": 522, "symmetry": "A1u", "relative_intensity": null, "raman_active": false, "kinetic_energy": "O 54%, Si 45%", "motion": "bends SiO₄ groups"}, {"frequency_cm-1": 528, "symmetry": "Eg", "relative_intensity": null, "raman_active": true, "kinetic_energy": "O 65%, Si 27%", "motion": "bends SiO₄ groups"}, {"frequency_cm-1": 537, "symmetry": "A1g", "relative_intensity": null, "raman_active": true, "kinetic_energy": "O 59%, Si 30%", "motion": "bends SiO₄ groups"}, {"frequency_cm-1": 575, "symmetry": "A2u (∥ c)", "relative_intensity": 17, "raman_active": false, "kinetic_energy": "O 54%, Si 45%", "motion": "bends SiO₄ groups"}, {"frequency_cm-1": 584, "symmetry": "Eg", "relative_intensity": null, "raman_active": true, "kinetic_energy": "O 60%, Si 34%", "motion": "bends SiO₄ groups"}, {"frequency_cm-1": 606, "symmetry": "Eu (⊥ c)", "relative_intensity": 0, "raman_active": false, "kinetic_energy": "O 66%, Si 27%", "motion": "bends SiO₄ groups"}, {"frequency_cm-1": 619, "symmetry": "A2g", "relative_intensity": null, "raman_active": false, "kinetic_energy": "O 68%, Si 24%", "motion": "bends SiO₄ groups"}, {"frequency_cm-1": 893, "symmetry": "Eu (⊥ c)", "relative_intensity": 79, "raman_active": false, "kinetic_energy": "O 64%, Si 36%", "motion": "stretches Si–O antisymmetrically"}, {"frequency_cm-1": 893, "symmetry": "Eg", "relative_intensity": null, "raman_active": true, "kinetic_energy": "O 61%, Si 39%", "motion": "stretches Si–O antisymmetrically"}, {"frequency_cm-1": 901, "symmetry": "A2u (∥ c)", "relative_intensity": 68, "raman_active": false, "kinetic_energy": "O 64%, Si 36%", "motion": "stretches Si–O antisymmetrically"}, {"frequency_cm-1": 901, "symmetry": "Eu (⊥ c)", "relative_intensity": 22, "raman_active": false, "kinetic_energy": "O 68%, Si 32%", "motion": "stretches Si–O antisymmetrically"}, {"frequency_cm-1": 905, "symmetry": "Eg", "relative_intensity": null, "raman_active": true, "kinetic_energy": "O 68%, Si 32%", "motion": "stretches Si–O antisymmetrically"}, {"frequency_cm-1": 919, "symmetry": "Eg", "relative_intensity": null, "raman_active": true, "kinetic_energy": "O 64%, Si 36%", "motion": "stretches Si–O antisymmetrically"}, {"frequency_cm-1": 919, "symmetry": "Eu (⊥ c)", "relative_intensity": 100, "raman_active": false, "kinetic_energy": "O 62%, Si 38%", "motion": "stretches Si–O antisymmetrically"}, {"frequency_cm-1": 923, "symmetry": "A1g", "relative_intensity": null, "raman_active": true, "kinetic_energy": "O 61%, Si 39%", "motion": "stretches Si–O antisymmetrically"}, {"frequency_cm-1": 932, "symmetry": "A1u", "relative_intensity": null, "raman_active": false, "kinetic_energy": "O 97%", "motion": "stretches Si–O symmetrically"}, {"frequency_cm-1": 935, "symmetry": "A2g", "relative_intensity": null, "raman_active": false, "kinetic_energy": "O 60%, Si 40%", "motion": "stretches Si–O antisymmetrically"}, {"frequency_cm-1": 944, "symmetry": "Eu (⊥ c)", "relative_intensity": 14, "raman_active": false, "kinetic_energy": "O 89%", "motion": "stretches Si–O"}, {"frequency_cm-1": 944, "symmetry": "Eg", "relative_intensity": null, "raman_active": true, "kinetic_energy": "O 90%", "motion": "stretches Si–O"}, {"frequency_cm-1": 968, "symmetry": "A1g", "relative_intensity": null, "raman_active": true, "kinetic_energy": "O 100%", "motion": "stretches Si–O symmetrically"}, {"frequency_cm-1": 1067, "symmetry": "A2u (∥ c)", "relative_intensity": 14, "raman_active": false, "kinetic_energy": "O 69%, Si 30%", "motion": "stretches Si–O antisymmetrically"}, {"frequency_cm-1": 1067, "symmetry": "A2g", "relative_intensity": null, "raman_active": false, "kinetic_energy": "O 69%, Si 31%", "motion": "stretches Si–O antisymmetrically"}, {"frequency_cm-1": 1079, "symmetry": "A1u", "relative_intensity": null, "raman_active": false, "kinetic_energy": "O 69%, Si 31%", "motion": "stretches Si–O antisymmetrically"}]}, "structure": {"cell": {"a": 9.225, "c": 21.987}, "sites": [["Na", "6b", 0, 0, 0], ["Na", "18e", 0.3675, 0, 0.25], ["Zr", "12c", 0, 0, 0.146], ["Si", "18e", 0.7022, 0, 0.25], ["O", "36f", 0.012, 0.2003, 0.6902], ["O", "36f", 0.0176, 0.1844, 0.417]], "relaxed_in": "r²SCAN", "starting_structure": "a measured one from the Crystallography Open Database"}, "ground_state": {"method": "r²SCAN", "program": "dft", "energy_above_hull_meV_per_atom": 2, "magnetic_order": "none"}, "notes_on_the_results": {"notes": ["The Born charges, as means over directions and each element's atoms, are 1.11 for Na, 5.16 for Zr, 3.48 for Si and −2.10 for O. A line's dipole needn't follow from the mean Born charges, since their principal values run from −3.66 to −1.25 for O.", "The remaining notes are on the crystal's structure and ground state.", "The crystal's relaxation began in space group R3c with 42 atoms in the primitive cell, and ended within 0.03 Å of the higher symmetry of space group R-3c."]}, "run_times": {"this_property": ["r²SCAN DFPT Γ-point phonons, permittivity and Born charges with their ground state (42 atoms, 3×3×3 k-mesh, further k-points of its own for the field's response): 2.8 min on 16 vCPUs (Intel Xeon)."]}}